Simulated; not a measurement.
{"formula": "Ag2Mg(SeO3)2", "space_group": "C2/m", "property": "effective masses", "method": {"name": "r²SCAN without spin–orbit coupling or phonons, as the bare bands' conductivity masses, averaged over each edge's carriers at 300 K", "program": "The DFT code and BoltzTraP2 26.3.1", "known_error": "In our tests against HSE06 with spin–orbit coupling, r²SCAN's mean masses were 8% off for the electrons of 12 semiconductors and 13% off for the holes of nine, which were mostly too light."}, "notes": ["A carrier's mass is the harmonic mean over directions.", "The distance to the next band is the least at one k-point, among the states within 0.1 eV of the edge.", "The remaining notes are on the crystal's structure and ground state.", "r²SCAN puts Cu's and Ag's filled d levels too high, so such a compound's gap is typically 0.8 to 1.5 eV too narrow, and can close."], "structure": {"cell": {"a": 8.417, "b": 5.568, "c": 6.634, "beta": 112.99}, "sites": [["Ag", "4i", 0.1791, 0, 0.6004], ["Mg", "2a", 0, 0, 0], ["Se", "4i", 0.4137, 0, 0.248], ["O", "4i", 0.2497, 0, 0.0043], ["O", "8j", 0.0478, 0.2628, 0.2495]], "relaxed_in": "r²SCAN", "starting_structure": "a calculated one from the Alexandria database"}, "values": {"electron_mass_mₑ": 1.0, "electron_masses_by_direction_mₑ": {"at 21° from [101]": 0.5, "at 6° from [10−1]": 2.0, "along b": 2.9}, "electron_density_of_states_mass_mₑ": 1.3, "effective_density_of_conduction_states_at_300_K_per_cm3": 3.9e+19, "conduction_bottom_at": "Γ", "distance_to_the_next_conduction_band_eV": 2.03, "hole_mass_mₑ": 1.6, "hole_masses_by_direction_mₑ": {"at 9° from c": 0.72, "at 9° from the normal to the bc plane": 2.9, "along b": 8.2}, "hole_density_of_states_mass_mₑ": 2.4, "effective_density_of_valence_states_at_300_K_per_cm3": 9.5e+19, "valence_top_at": "Γ", "distance_to_the_next_valence_band_eV": 0.39}, "ground_state": {"method": "r²SCAN", "program": "dft", "energy_above_hull_meV_per_atom": 78, "magnetic_order": "none"}, "run_times": {"this_property": ["r²SCAN single point with band energies (11 atoms, 75 k-points, bands at 114 k-points): 15 s on 4 vCPUs (AMD EPYC).", "r²SCAN single point with band energies, 4 runs (11 atoms, 75 k-points): from 7 s (bands at 258 k-points) to 11 s (bands at 287 k-points) on 16 vCPUs (AMD EPYC), summing to 35 s.", "BoltzTraP2, band interpolation and Boltzmann transport (11 atoms, 3 bands, 631 irreducible k-points): 6 s on 4 vCPUs (AMD EPYC).", "Together these used 11 vCPU-minutes."]}}